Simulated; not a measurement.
{"formula": "Au5Zn4", "space_group": "Immm", "property": "Bader charges", "method": {"name": "r²SCAN, with Bader's analysis of the density", "program": "our DFT code", "known_error": "In our tests on over 100 crystals, our DFT code's and VASP's mean charges of an element differed by 0.01 e in the median, and by about 0.3 e at most, in perchlorates, where our DFT code's match a calculation with all the electrons."}, "notes": ["Sites are numbered by element in the order of the structure's list, and are given only where an element's atoms differ by 0.05 e or more.", "A Bader charge is not an oxidation state: in a salt it's usually smaller, and in an alloy it also counts how the atoms share the space.", "Our own script averages the atoms' charges, and gives any maximum of the density on a bond between two like atoms of a non-metal or metalloid to those atoms.", "Electrons between the atoms, as in an electride, count as an atom's unless the density has a maximum there.", "The values leave out spin–orbit coupling."], "structure": {"cell": {"a": 3.487, "b": 8.651, "c": 9.538}, "sites": [["Au", "2a", 0, 0, 0], ["Au", "4g", 0, 0.3337, 0], ["Au", "4i", 0, 0, 0.3035], ["Zn", "8l", 0, 0.3239, 0.3395]], "relaxed_in": "r²SCAN", "starting_structure": "a calculated one from the Alexandria database"}, "values": {"mean_charges_e": {"Au": -0.45, "Zn": 0.57}, "charges_of_unlike_sites_e": {"Au1": -0.52, "Au2": -0.38, "Au3": -0.5}, "mean_basin_volumes_Å3": {"Au": 19.4, "Zn": 11.7}}, "ground_state": {"method": "r²SCAN", "program": "our DFT code", "energy_above_hull_meV_per_atom": 40, "magnetic_order": "none"}, "notes_on_the_results": {"notes": ["The remaining notes are on the crystal's structure and ground state.", "Another structure of this formula, one from Alexandria in space group P6_3/mcm, lies 15 meV per atom below the crystal."]}, "run_times": {"this_property": ["Our DFT code, r²SCAN single point with Bader charges (9 atoms, 640 k-points): 78 s on 4 vCPUs (Intel Xeon)."]}}